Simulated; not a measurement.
{"formula": "Fr2PuO2Br4", "space_group": "P2_1/c", "property": "magnetic ordering temperature, exchange couplings and magnons", "method": {"name": "r²SCAN+U (U = 1 eV on Pu) fit to collinear orders' energies, with a classical Monte Carlo", "program": "The DFT code and UppASD 6.0.2", "known_error": "Our tests had too few crystals with such spins to give its error."}, "notes": ["These values belong to the calculated collinear order, which may well not be the real one, and another order would have others.", "The couplings are from the energies of collinear orders, with the relaxed crystal held. 10 runs were made, in cells of up to 36 atoms. The k-meshes have 12 to 20 points.", "The Curie–Weiss temperature is much rougher than an ordering temperature, and can have the wrong sign where couplings compete.", "With the same couplings, quantum spins S would have mean-field and Curie–Weiss temperatures (S + 1)/S times as large as these classical ones.", "With a U the couplings and magnons may still be too strong. Classical spins order too low, which can hide that in the temperature.", "The remaining notes are on the crystal's structure and ground state.", "Nearly all the compounds of Fr from which the hull is built are copies of like elements' compounds, so a missing competing phase is likelier than usual.", "r²SCAN+U can choose the wrong magnetic order, or give one to a crystal that really has none."], "caution": "Some of these results are doubtful; see the notes after them.", "values": {"curie_temperature_K": null}, "structure": {"cell": {"a": 6.521, "b": 9.986, "c": 10.248, "beta": 105.07}, "sites": [["Fr", "4e", 0.3176, 0.1139, 0.6577], ["Pu", "2a", 0, 0, 0], ["O", "4e", 0.1968, 0.0993, 0.9631], ["Br", "4e", 0.1596, 0.0603, 0.278], ["Br", "4e", 0.2581, 0.7316, 0.5275]], "relaxed_in": "r²SCAN+U (U = 1 eV on Pu)", "starting_structure": "a guess, made by putting other elements into another crystal's structure, with its cell estimated from like compounds, by learned potentials and a fit to DFT's volumes"}, "ground_state": {"method": "r²SCAN+U", "program": "dft", "energy_above_hull_meV_per_atom": 89, "magnetic_order": "ferromagnetic", "kind_of_order_is_decided_in_this_method": false}, "notes_on_the_results": {"notes": ["Because of the f moments of Pu, none of the figures below is given as a value.", "They are fitted to E = −Σ J e·e over pairs of unit vectors, so a positive J favours parallel spins. There are 3 couplings, out to 8.7 Å, which take in those of longer bonds. The fit misses the energies by 0.00 meV per spin, where those energies span 0.04 meV per spin. The spins are Pu 2.0 μB, by the orders' net moments. Spin–orbit coupling is left out, and the functional describes the f moments of Pu badly, so what follows may be far from the truth.", "The chief couplings in meV, each with the first atom's number of such neighbours: Pu–Pu +0.01 (2 at 6.52 Å), 0.00 (4 at 7.15 Å), 0.00 (4 at 8.74 Å).", "All of one atom's couplings add up to: Pu +0.05 meV.", "In the model this order is stable against every small turn, so no spiral, canting or other order lies lower.", "In a classical Monte Carlo (UppASD) it orders at 0.13 K, against 0.18 K in mean field. The Curie–Weiss temperature is +0.18 K for these classical spins.", "Magnons, by UppASD's linear spin-wave theory without anisotropy: their band is 0.07 meV wide, and the stiffness D of ħω = Dq² is 0.37 meV Å², the geometric mean of three principal values that run from 0.28 to 0.61. That is an exchange stiffness A of 0.00 pJ/m.", "The remaining notes are on the crystal's structure and ground state.", "The ground state's moments on plutonium are the spins alone, without the orbital moments that spin–orbit coupling brings. The real moments on plutonium, and their order, may be quite different, or they may vanish.", "The magnetic order is undecided, since the lowest states are too close to rank with confidence."]}, "run_times": {"this_property": ["r²SCAN+U single point, 9 runs (spin-polarised): from 24 s (18 atoms, 20 k-points) to 56 s (36 atoms, 12 k-points) on 16 vCPUs (AMD EPYC), summing to 6.8 min.", "r²SCAN+U single point (18 atoms, 20 k-points, spin-polarised): 49 s on 4 vCPUs (AMD EPYC).", "UppASD, classical Heisenberg Monte Carlo temperature scan with the model's ground state and spin waves (2 spins and 10 couplings per cell, supercells of some thousands of spins): 18 s on 16 vCPUs (AMD EPYC).", "Together these used 1.9 vCPU-hours."]}}